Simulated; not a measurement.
{"formula": "Pt", "space_group": "Fm-3m", "property": "the elastic constants, and the bulk, shear and Young's moduli", "method": {"name": "small strains, starting from the crystal as relaxed in PBE", "program": "our DFT code", "run_in": "PBE", "as_run": ["Our DFT code strained the relaxed crystal, in PBE."], "in_general": "The cell is strained slightly along each independent direction, its atoms are relaxed, and the elastic constants are read from the stresses, in the ground state's own method and magnetic order. The moduli are Hill's means for a dense polycrystal at 0 K. They say how a perfect crystal gives at first, and nothing of when it yields or breaks. Our DFT code, VASP or ABINIT gives the forces and stresses, and our own scripts fit the constants to them. Outside our DFT code they also relax the atoms, and they correct VASP's stress for its cutoff."}, "notes": ["Our DFT code strained the relaxed crystal, in PBE."], "structure": {"cell": {"a": 3.97}, "sites": [["Pt", "4a", 0, 0, 0]], "relaxed_in": "PBE", "starting_structure": "a measured one from the Crystallography Open Database"}, "values": {"bulk_modulus_in_GPa": 249, "shear_modulus_in_GPa": 51, "Young's_modulus_in_GPa": 144}, "notes_on_the_results": {"notes": ["Elastic constants in GPa (atoms relaxed under strains of about 2%): C₁₁ = 306, C₁₂ = 220, C₄₄ = 57.9.", "A polycrystal, by Hill's mean: bulk modulus 249 GPa, shear modulus 51.4 GPa, Young's modulus 144 GPa, Poisson's ratio 0.40."]}, "run_times": {"this_calculation": ["Our DFT code, PBE relaxation in a fixed cell for the elastic constants, 2 runs (1 atom, 29×29×29 k-mesh, 1 step): 6 to 7 s each on 4 vCPUs (AMD EPYC)."]}}